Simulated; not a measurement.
{"formula": "ErNbO4", "space_group": "C2/c", "property": "Seebeck coefficient against doping and temperature", "of": {"carriers": "electrons"}, "method": {"name": "Boltzmann equation at a constant relaxation time, on HSE06's bands without spin–orbit coupling, as our own script fitted them to its levels and r²SCAN's", "program": "Our DFT code and BoltzTraP2 26.3.1", "known_error": "In our only tests with gaps over 1 eV in r²SCAN, on three oxides and TiCoSb, whose gaps reach 2.2 eV, it fell short of all 14 measured coefficients, typically by a third. Those tests were with spin–orbit coupling."}, "notes": ["BoltzTraP2 interpolated the bands from 328 k-points that symmetry leaves distinct, and misses further points near the edges by about 2 meV.", "Each mass is that of one parabolic band with as many electrons and the same conductivity or Seebeck coefficient.", "The values without an axis are for grains of all orientations side by side. In so low a symmetry the axes are the conductivity's principal ones, which are found anew at each doping and temperature.", "While one sign of carrier conducts, the coefficient depends on how the relaxation time changes with energy, and not on its length. The second set of values has scattering in proportion to the density of states, which in doped crystals missed measurements by more, nearly always falling short, and sometimes had the wrong sign.", "Doping only moves the Fermi level in the static crystal's bands, which is crude at 10²¹ per cm³. Phonon drag and polarons are left out, and whether the crystal can be so doped or so heated isn't calculated.", "The remaining notes are on the crystal's structure and ground state.", "Er is calculated as trivalent, with its 4f electrons held in the core, so their moment and levels are left out. Its PAW file is pslibrary's, regenerated with an added f projector that was set by agreement with VASP.", "The gap in r²SCAN is usually too narrow, but the 4f levels that are left out, above all Pr's and Tb's, can really lie inside a wide gap, and make the real one narrower still."], "caution": "Some of these results are doubtful; see the notes after them.", "structure": {"cell": {"a": 7.037, "b": 10.872, "c": 5.067, "beta": 132.05}, "sites": [["Er", "4e", 0, 0.1282, 0.25], ["Nb", "4e", 0, 0.6092, 0.25], ["O", "8f", 0.1633, 0.2884, 0.6624], ["O", "8f", 0.2508, 0.0322, 0.7951]], "relaxed_in": "r²SCAN", "starting_structure": "a calculated one from the Materials Project"}, "values": {"net_doping_per_cm3": [1e+18, 1e+19, 1e+20, 1e+21], "seebeck_coefficient_microvolt_per_K": {"300 K": [-663, -465, -272, -114], "600 K": [-763, -565, -368, -182], "900 K": [-810, -612, -414, -220]}, "seebeck_coefficient_with_scattering_by_density_of_states_microvolt_per_K": {"300 K": [-592, -395, -204, -58], "600 K": [-692, -494, -298, -118], "900 K": [-748, -550, -353, -162]}, "seebeck_coefficient_by_axis_microvolt_per_K": {"best conducting": {"300 K": [-659, -461, -268, -117], "600 K": [-765, -567, -370, -185], "900 K": [-812, -613, -416, -221]}, "second": {"300 K": [-669, -472, -279, -119], "600 K": [-769, -571, -374, -187], "900 K": [-814, -615, -418, -223]}, "third": {"300 K": [-664, -466, -271, -94], "600 K": [-741, -543, -346, -155], "900 K": [-795, -597, -399, -208]}}, "conductivity_over_relaxation_time_1e18_per_ohm_m_s": {"300 K": [0.016, 0.16, 1.6, 13], "600 K": [0.013, 0.13, 1.2, 11], "900 K": [0.0098, 0.098, 0.98, 9.1]}, "conductivity_over_relaxation_time_by_axis_1e18_per_ohm_m_s": {"best conducting": {"300 K": [0.025, 0.25, 2.5, 21], "600 K": [0.02, 0.2, 2.0, 18], "900 K": [0.016, 0.16, 1.6, 15]}, "second": {"300 K": [0.015, 0.15, 1.5, 14], "600 K": [0.013, 0.13, 1.3, 12], "900 K": [0.01, 0.1, 1.0, 9.6]}, "third": {"300 K": [0.0067, 0.067, 0.66, 5.6], "600 K": [0.0048, 0.048, 0.47, 4.0], "900 K": [0.0034, 0.034, 0.34, 3.0]}}, "fermi_level_above_the_conduction_band_bottom_eV": {"300 K": [-0.13, -0.07, -0.01, 0.08], "600 K": [-0.33, -0.21, -0.09, 0.05], "900 K": [-0.56, -0.38, -0.2, -0.01]}, "conductivity_mass_in_electron_masses": {"300 K": [1.8, 1.8, 1.8, 2.1], "600 K": [2.2, 2.2, 2.3, 2.5], "900 K": [2.9, 2.9, 2.9, 3.1]}, "seebeck_mass_in_electron_masses": {"300 K": [3.7, 3.7, 3.8, 4.2], "600 K": [4.0, 4.0, 4.1, 4.1], "900 K": [3.9, 3.9, 3.9, 3.8]}, "highest_power_factor_over_relaxation_time_1e10_W_per_m_K2_s": {"300 K": 18, "600 K": 38, "900 K": 44}, "doping_at_that_power_factor_per_cm3": {"300 K": 9e+20, "600 K": 1e+21, "900 K": 1e+21}, "seebeck_coefficient_at_that_power_factor_microvolt_per_K": {"300 K": -118, "600 K": -182, "900 K": -220}, "gap_of_these_bands_eV": 5.23}, "ground_state": {"method": "r²SCAN", "program": "our DFT code", "energy_above_hull_meV_per_atom": 0, "magnetic_order_without_4f_moments": "none"}, "notes_on_the_results": {"notes": ["The bands are r²SCAN's, corrected by a fit to HSE06's own levels at 64 k-points. Near the edges the fit misses a point that is left out of it by about 4 meV, on average.", "The bands have a gap of 5.23 eV, against a gap of 4.14 eV in r²SCAN. The 4f electrons of Er are held in the core. That leaves out their moments, which would scatter the carriers, and their levels, which may lie in the gap and trap them.", "Within 0.3 eV of their bottom, the conduction bands have minima at a point near k = (0.07, 0, 0.4) (2 valleys), at the zone-boundary point k = (0, 1, 0) (one valley, 0.02 eV higher), at the zone-boundary point k = (0, 1, 0) (one valley, 0.28 eV higher) and at a point near k = (0.4, 1, −0.21) (2 valleys, 0.28 eV higher). Here k is in the reciprocal axes of the conventional cell. Valleys with a barrier of under 15 meV between them count as one.", "These bands leave out spin–orbit coupling, which our DFT code can't give with the PAW files that we made to hold 4f in the core. It would change the coefficient wherever it splits or moves a band's edge. In VASP's r²SCAN, the bands have a gap of 4.11 eV with it, and a gap of 4.12 eV without.", "The highest power factor is sought among the dopings of 10¹⁷ to 10²¹ per cm³ that give the coefficient the carriers' own sign, and leave the Fermi level within 0.5 eV of the gap. At 600 and 900 K it is still rising at one of those limits."]}, "run_times": {"this_property": ["Our DFT code, r²SCAN single point with band energies, 3 runs (12 atoms, 75 k-points): from 12 s (bands at 16 k-points) to 21 s (bands at 88 k-points) on 4 vCPUs (Intel Xeon), summing to 49 s.", "Our DFT code, r²SCAN single point with band energies (12 atoms, 75 k-points, bands at 251 k-points): 10 s on 16 vCPUs (AMD EPYC).", "Gaussian-process model of a hybrid's correction to the bands, 3 runs: 2 to 3 s each on 4 vCPUs (AMD EPYC), summing to 7 s.", "Our DFT code, HSE06 single point with band energies, 2 runs (12 atoms, 45 k-points, light settings): 82 s (bands at 20 k-points) and 3.1 min (bands at 28 k-points) on 16 vCPUs.", "BoltzTraP2, band interpolation and Boltzmann transport (12 atoms, 11 bands, 328 irreducible k-points): 10 s on 4 vCPUs (AMD EPYC).", "BoltzTraP2, band interpolation and search for valleys (12 atoms, 11 bands, 328 irreducible k-points): 5 s on 4 vCPUs (AMD EPYC).", "Together these used 80 vCPU-minutes."]}}